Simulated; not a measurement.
{"formula": "Na6FeF8", "space_group": "Immm", "property": "magnetic ground state among collinear orders", "method": {"name": "r²SCAN+U (U = 2.5 eV on Fe)", "program": "dft", "known_error": "On oxides and halides with a U in our tests, it told rightly whether a magnet has a net moment or is an antiferromagnet in 158 of 184, missed measured ordered moments by 0.3 μB on average, and gave an order to 10 of 11 that really have none. Its competing phases and elements may have used any of our builds. Put on one zero, their energies agreed within 0.13 meV per atom in nine of ten, but about one magnetic run in fifty ended in another state."}, "notes": ["The moments are spins alone, and a site's is that within a sphere whose radius is about 0.4 of its atom's shortest bond.", "A label such as F3 counts that element's sites, in the structure's order.", "In our tests on five chlorides and bromides, the gap in r²SCAN with a U was up to 1.5 eV too narrow. We have tested no fluoride, whose gap may be several eV too narrow.", "With a U, an order of the d orbitals can distort a crystal far more than it really does."], "caution": "Some of these results are doubtful; see the notes after them.", "values": {"magnetic_order": "ferromagnetic", "kind_of_order_is_decided_in_this_method": false, "net_moment_μB_per_formula_unit": 4.0, "magnetisation_T": 0.24, "site_moments_μB": {"Fe": 3.48, "F3": 0.03}, "list_of_orders": [{"order": "spins opposed in all of the Fe–Fe pairs at 6.47 Å, half at 6.51 Å and all at 6.53 Å", "energy_meV_per_magnetic_atom": -0.2}, {"order": "spins opposed in none of the Fe–Fe pairs at 6.47 Å, all at 6.51 Å and none at 6.53 Å", "energy_meV_per_magnetic_atom": -0.1}, {"order": "spins opposed in all of the Fe–Fe pairs at 6.47 Å, half at 6.51 Å and none at 6.53 Å", "energy_meV_per_magnetic_atom": -0.1}, {"order": "spins opposed in none of the Fe–Fe pairs at 6.47 Å, half at 6.51 Å and all at 6.53 Å", "energy_meV_per_magnetic_atom": -0.1}, {"order": "parallel spins", "energy_meV_per_magnetic_atom": 0}]}, "structure": {"cell": {"a": 6.467, "b": 6.53, "c": 9.21}, "sites": [["Na", "2a", 0, 0, 0], ["Na", "2c", 0.5, 0.5, 0], ["Na", "8k", 0.25, 0.25, 0.25], ["Fe", "2b", 0, 0.5, 0.5], ["F", "4i", 0, 0, 0.2493], ["F", "4j", 0.5, 0, 0.2282], ["F", "8n", 0.2778, 0.2259, 0]], "relaxed_in": "r²SCAN+U (U = 2.5 eV on Fe)", "starting_structure": "a calculated one, made by putting other elements into a structure from the Materials Project or the Crystallography Open Database and relaxing it with the learned potential PET-OMat"}, "ground_state": {"method": "r²SCAN+U", "program": "dft", "energy_above_hull_meV_per_atom": 11}, "notes_on_the_results": {"notes": ["By their coarse meshes of k-points, the list's energies can be several meV off.", "The lowest orders that were compared lie within 1 meV per magnetic atom of each other, so in this method the crystal would order only below about 10 K, if at all, unless other pairs of spins couple more strongly.", "The crystal's structure is within 0.1 Å of space group Fm-3m.", "The crystal's relaxation began in space group Fm-3m with 15 atoms in the primitive cell, and didn't keep that symmetry.", "The magnetic order is undecided, since the lowest states are too close to rank with confidence. One of them has opposed spins and no net moment, and the values are for another.", "No state is clearly lower than this one, of those found from six collinear starts. The list's distances and energies, per Fe, are from rougher runs with fewer k-points, on the structure relaxed from parallel spins. With the full k-points, and relaxed only where that promised a gain, the best other state lies 0.2 meV per Fe lower. That is so slight that parallel spins are shown by convention. The gap depends on the order: in r²SCAN+U and on the same k-points, another state, with opposed spins and no net moment, has a gap that is 0.09 eV wider. The list leaves out the state without moments, which lies at +1844.", "The electrons with a U may settle in several states, and this is the lowest that a search found in this cell. The orbitals with a U have less symmetry than the starting structure, and the atoms were free to follow. A run that starts from free atoms' orbitals, with high parallel spins, ends instead in a metal. That lies 80 meV per atom above the lowest state that a search of the orbitals finds, with both on a starting guess that a learned potential had relaxed and DFT hadn't."]}}